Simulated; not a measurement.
{"material": "amorphous Al₆₇Ba₃₃ oxide", "nominal_atomic_percent": {"Al": 28.69, "Ba": 14.13, "O": 57.17}, "how_its_cells_were_made": "The learned potential PET-MAD-S 1.6 cooled 6 melts of about 99 atoms (starting temperature 3600 to 4300 K) at 80 to 95 K/ps, with its pressure corrected to DFT's, to 45% of their starting temperature, and then to 300 K in a few ps. VASP, in r²SCAN+rVV10 without spin, then relaxed each glass's atoms and volume at 0 K. Springs kept the hot anions from pairing. So fast a quench leaves more disorder than a real glass has, and the composition may really crystallise or unmix.", "cell": "Number 4 of 6. One cell's values scatter about the glass's.", "atoms_in_the_cell": {"Al": 30, "Ba": 14, "O": 59}, "structure": {"method": "A learned potential's quench, last relaxed in r²SCAN+rVV10 by our DFT code.", "cubic_cell_side_angstrom": 11.506, "positions_angstrom": {"Al": [[5.66, 2.95, 9.04], [2.53, 8.26, 9.53], [9.21, 5.02, 3.48], [6.3, 3.79, 3.55], [5.3, 10.17, 9.86], [6.35, 5.77, 5.29], [0.26, 3.8, 5.4], [4.81, 8.21, 4.68], [7.92, 8.28, 10.46], [3.33, 10.96, 4.76], [4.74, 3.35, 0.58], [8.46, 1.74, 8.99], [0.02, 1.69, 7.93], [10.8, 3.81, 1.15], [0.79, 0.72, 5.64], [0.87, 9.56, 7.12], [4.14, 5.37, 9.93], [6.47, 0.61, 4.37], [3.79, 0.26, 0.35], [10.46, 7.45, 4.44], [5.09, 10.56, 2.81], [1.8, 7.88, 5.11], [2.15, 9.71, 1.76], [0.06, 10.0, 3.87], [10.58, 2.18, 10.78], [6.22, 6.76, 8.26], [10.86, 8.14, 9.33], [6.28, 0.35, 7.49], [11.36, 6.56, 7.04], [4.2, 9.21, 7.38]], "Ba": [[8.46, 9.28, 6.87], [0.06, 7.2, 1.11], [1.75, 1.77, 2.54], [2.77, 5.48, 2.85], [7.79, 8.51, 2.74], [1.09, 4.53, 9.4], [2.85, 0.65, 8.65], [6.96, 0.64, 0.38], [4.89, 7.7, 0.56], [8.97, 4.55, 7.18], [11.24, 10.74, 11.19], [3.55, 3.4, 6.31], [7.72, 4.78, 11.27], [9.51, 1.78, 3.74]], "O": [[4.71, 0.26, 10.36], [3.35, 7.26, 4.7], [11.04, 2.02, 1.06], [2.48, 8.05, 1.4], [3.99, 9.05, 10.1], [0.67, 4.74, 1.55], [5.26, 10.46, 8.07], [10.43, 3.94, 10.91], [2.5, 9.42, 8.0], [9.91, 2.3, 8.19], [10.21, 4.14, 4.6], [0.26, 1.36, 9.79], [0.89, 8.52, 10.16], [5.25, 1.74, 7.77], [4.2, 3.97, 8.86], [2.52, 0.78, 5.51], [3.77, 1.92, 0.97], [9.27, 4.04, 2.02], [4.77, 0.3, 4.1], [5.72, 6.08, 9.82], [9.68, 8.65, 10.53], [11.32, 2.13, 5.95], [2.21, 11.04, 0.52], [4.15, 9.63, 5.65], [9.97, 6.94, 6.02], [10.87, 6.5, 8.73], [6.63, 5.56, 6.99], [2.97, 10.47, 3.12], [5.22, 8.85, 3.1], [6.78, 9.66, 10.62], [0.64, 7.26, 3.98], [0.4, 9.75, 2.17], [7.61, 7.32, 0.4], [4.89, 10.68, 1.13], [0.04, 0.22, 4.12], [6.37, 7.47, 4.94], [5.83, 3.82, 1.89], [7.58, 4.97, 4.16], [1.68, 3.65, 4.41], [7.42, 3.17, 8.81], [6.94, 2.26, 4.09], [1.29, 9.66, 5.24], [10.07, 9.19, 4.32], [4.97, 7.71, 7.51], [7.65, 0.29, 8.53], [6.94, 11.11, 2.97], [1.54, 2.59, 7.85], [2.84, 6.52, 9.6], [6.95, 11.49, 5.91], [1.17, 7.67, 6.74], [10.85, 9.2, 7.93], [9.03, 1.41, 10.65], [0.34, 4.92, 6.74], [0.52, 11.45, 7.22], [5.83, 2.85, 10.81], [3.89, 4.82, 0.11], [7.67, 7.64, 8.8], [5.12, 4.67, 4.57], [9.6, 6.67, 3.14]]}}, "density": {"method": "The volume that VASP's r²SCAN+rVV10 gave after the learned potential's quench.", "known_error": "It was 4% from the measured density (root mean square) in 45 oxide glasses and dense films.", "g_per_cm3": 4.01}, "thermal_conductivity": {"method": "Calculated by the harmonic theory of Allen and Feldman, in r²SCAN+rVV10 without spin, by our plane-wave PAW DFT code. That relaxed the cell's atoms again at its volume, to 0.003 eV/Å, and found its force constants by perturbation theory, at 500 eV and Γ. They were interpolated to 4×4×4 wavevectors, with the long-ranged forces of the Born charges. A mode's diffusivity sums its couplings to the others by the heat flux, and we gave that sum's delta function a Gaussian's standard deviation of 1.2 meV, which is four spacings of the lower half of the modes. The modes have Bose–Einstein statistics, and the structure is frozen at every temperature. Anharmonicity, the long free paths of sound waves, any electrons' heat and a film's interfaces are left out.", "known_error": "It usually reads low, and it failed its check on films. For about 55 bulk oxide glasses at room temperature, it gave a median 0.8 of the measured value, and 0.65 to 1.1 for eight in ten. About a quarter of those were measured as diffusivities, which we multiplied by our own heat capacities. For 19 oxide and nitride films the median was 0.8 too, but that range was 0.5 to 1.6, and it predicted the changes between one laboratory's films no better than assuming none. In–Zn and In–Ga–Zn oxides read 0.45 to 0.75, and no oxide of Hf or Zr could be checked. Other temperatures are nearly unchecked, and the cold values can be much lower still, as Si₃N₄'s was at 100 K.", "at_300_k_w_per_m_k": 0.709, "along_x_y_and_z_at_300_k_w_per_m_k": [0.665, 0.738, 0.724], "by_temperature_w_per_m_k": {"100 K": 0.347, "150 K": 0.486, "200 K": 0.585, "250 K": 0.657, "300 K": 0.709, "400 K": 0.778, "500 K": 0.817, "600 K": 0.841}}, "dielectric_response": {"method": "Perturbation theory in r²SCAN+rVV10 by our DFT code, on a shifted 2×2×2 mesh, with the ions' part from the harmonic modes at Γ. One soft mode can dominate that part in a cell.", "known_error": "These weren't themselves checked against measurements. In 356 oxide cells both constants were a median 2% above those of a method in VASP, whose static constant erred by about 25% against measured oxides. That one was 1.6 to 1.8 times too high for five of nine films with much La or Zr, and only 0.4 to 0.6 of the four highest measured constants, those of Nb₂O₅, SrTa₂O₆, LaLuO₃ and a bismuth borate.", "electronic_dielectric_constant": 2.91, "static_dielectric_constant": 12.5, "mean_born_charges_e": {"Al": 2.55, "Ba": 2.63, "O": -1.92}}, "run_times": ["r²SCAN+rVV10 relaxation, perturbation theory with a field and Allen–Feldman sums in our DFT code (103 atoms): 395 s on 16 vCPUs (AMD EPYC)."]}